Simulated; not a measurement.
{"formula": "Ba4Sr4Ca3", "space_group": "C2/m", "property": "plasma frequency and Fermi velocity", "method": {"name": "r²SCAN", "program": "The DFT code and BoltzTraP2 26.3.1", "known_error": "In our tests on 28 metals, its plasma frequencies missed the measured ones by 13% in the median and were mostly too high, most of all in the magnets Fe and FeSn, at 1.7 and 2.6 times the measured."}, "notes": ["BoltzTraP2 interpolated the bands from 1998 irreducible k-points. The sums over the Fermi surface are at 300 K, without spin–orbit coupling. The plasma frequency is Drude's, unscreened. All electrons are taken to have one mean free path λ, which isn't calculated. Correlations that make electrons heavier are left out."], "caution": "The crystal's structure or ground state is in some doubt; see the notes after the results.", "values": {"plasma_frequency_eV": 1.27, "rms_fermi_velocity_1e5_m_per_s": 2.19, "resistivity_times_mean_free_path_1e-16_ohm_m2": 76.0, "lowest_plasma_frequency_eV": 0.97, "highest_plasma_frequency_eV": 1.5, "resistivity_times_mean_free_path_along_best_axis_1e-16_ohm_m2": 57.4, "resistivity_times_mean_free_path_along_worst_axis_1e-16_ohm_m2": 106}, "structure": {"cell": {"a": 43.063, "b": 6.908, "c": 4.218, "beta": 99.63}, "sites": [["Ba", "4i", 0.0933, 0, 0.7306], ["Ba", "4i", 0.2797, 0, 0.0683], ["Sr", "4i", 0.1847, 0, 0.3951], ["Sr", "4i", 0.4565, 0, 0.6043], ["Ca", "2a", 0, 0, 0], ["Ca", "4i", 0.3676, 0, 0.7673]], "relaxed_in": "r²SCAN", "starting_structure": "a calculated one from the Alexandria database"}, "ground_state": {"method": "r²SCAN", "program": "dft", "energy_above_hull_meV_per_atom": 16, "magnetic_order": "none", "kind_of_order_is_decided_in_this_method": false}, "notes_on_the_results": {"notes": ["The plasma frequency is 1.50 eV along b, 1.29 at 5° from c and 0.97 at 5° from the normal to the bc plane, with a root mean square of 1.27. On their own k-mesh, these sums have 0.73 states per eV and atom at the Fermi level.", "The resistivity times λ is 57.4 × 10⁻¹⁶ Ω m² along b, 79.4 at 2° from the normal to the ab plane and 106 at 2° from a, with a harmonic mean of 76.0.", "The remaining notes are on the crystal's structure and ground state.", "The crystal's relaxation moved far from the starting structure.", "No moments are counted, by the atomic spheres and the net moment, but the run that gives the ground state's energy is spin-polarised, which the real crystal may not be. Its spin density's absolute value adds up to 0.56 μB per atom. Other results here may be for a state without spin. A rougher run with a net moment of 1 μB held in the primitive cell lay 18.4 meV per atom lower, so a state with moments probably lies lower."]}, "run_times": {"this_property": ["r²SCAN single point with band energies, 22 runs (11 atoms): from 9 s (70 k-points, bands at 42 k-points) to 3.3 min (144 k-points, bands at 999 k-points, spin-polarised) on 16 vCPUs (AMD EPYC), summing to 32 min.", "BoltzTraP2, band interpolation and Boltzmann transport, 5 runs (11 atoms): from 3 s (24 bands, 42 irreducible k-points) to 28 s (25 bands, 1,998 irreducible k-points) on 4 vCPUs (AMD EPYC), summing to 45 s.", "Together these used 8.5 vCPU-hours."]}}